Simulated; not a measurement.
{"formula": "Cs2RuF6", "space_group": "I4/mmm", "property": "orbital make-up of the electronic states", "method": {"name": "r²SCAN, with Löwdin's projections of the states", "program": "our DFT code", "known_error": "In our tests on 61 crystals, our DFT code and VASP agreed within 0.05 eV on a centre and 1 point on a share nine times in ten, but another choice of orbitals often changes a share by 10 to 60% of itself, and typically moves a centre by 0.1 eV, or by 0.3 for an early metal's d and 0.7 for a metal's p."}, "notes": ["Our DFT code projects the states on free atoms' orbitals, made orthogonal by Löwdin's method, and our own script averages over energy, so counts and shares are approximate.", "A shell's centre is the mean energy of the middle 80% of its filled states, over all its element's atoms, and its marks are the means around their 10% and 90% points. Its count includes its share of the bonds, so a formally empty shell has one too.", "What a shell has below the lowest energy that is counted, as in the 2s bands of N, O and F, is left out, so its count can be short.", "Energies are from the valence-band top, and states are counted down to −12 eV, or −17 for Cs 5p. A shell may have gaps between its marks, so its centre is a mean and needn't be a level. Weight in a distant band can pull a mark far out, and the centre too.", "The shares of the highest filled and the lowest empty state are means over any states that are degenerate with them. Those within 0.3 eV can differ, since a flatter band nearby can outweigh that state.", "The rest of the states lies in shells that aren't named, such as most elements' outer s, or in no orbital, as between the atoms. Most metals' empty p shells aren't projected on, so their neighbours' counts and shares take in part of that weight.", "The empty d shell of Cs isn't projected on, so the other atoms' shares take in part of that weight.", "These states are calculated without spin–orbit coupling, which would split Cs 5p.", "The remaining notes are on the crystal's structure and ground state.", "r²SCAN can choose the wrong magnetic order, or give one to a crystal that really has none."], "caution": "The crystal's structure or ground state is in some doubt; see the notes after the results.", "values": {"filled_shells": {"Cs 5p": {"electrons_per_atom": 6.0, "centre_eV": -7.31, "lower_mark_eV": -7.7, "upper_mark_eV": -5.9}, "Ru 4d": {"electrons_per_atom": 5.6, "centre_eV": -4.08, "lower_mark_eV": -7.4, "upper_mark_eV": -0.3}, "F 2p": {"electrons_per_atom": 5.6, "centre_eV": -4.67, "lower_mark_eV": -6.7, "upper_mark_eV": -3.4}}, "shares_within_0.3_eV_of_the_valence_band_top_percent": {"Ru 4d": 70, "F 2p": 28, "the rest": 2}, "shares_within_0.3_eV_of_the_conduction_band_bottom_percent": {"Ru 4d": 75, "F 2p": 23, "the rest": 2}, "shares_of_the_highest_filled_state_percent": {"Ru 4d": 70, "F 2p": 28, "the rest": 2}, "shares_of_the_lowest_empty_state_percent": {"Ru 4d": 75, "F 2p": 23, "the rest": 3}}, "structure": {"cell": {"a": 6.498, "c": 8.734}, "sites": [["Cs", "4d", 0, 0.5, 0.25], ["Ru", "2a", 0, 0, 0], ["F", "4e", 0, 0, 0.2166], ["F", "8h", 0.2119, 0.2119, 0]], "relaxed_in": "r²SCAN", "starting_structure": "a calculated one from the Alexandria database"}, "ground_state": {"method": "r²SCAN", "program": "our DFT code", "energy_above_hull_meV_per_atom": 0, "magnetic_order": "antiferromagnetic", "kind_of_order_is_decided_in_this_method": false}, "notes_on_the_results": {"notes": ["The highest energy at which Cs 5p holds most of the states is −6.92 eV, and the next band begins 0.15 eV above that.", "The remaining notes are on the crystal's structure and ground state.", "The crystal's relaxation began in space group Fm-3m with 9 atoms in the primitive cell, and didn't keep that symmetry.", "The magnetic order is undecided, since the lowest states are too close to rank with confidence.", "Without a U, the gap in r²SCAN of a compound with moments on an open d shell can be several times too narrow.", "The ground state leaves out spin–orbit coupling, which is strong on Ru, and can change or remove the moments, and with them the order and any gap."]}, "run_times": {"this_property": ["Our DFT code, r²SCAN single point with density of states (36 atoms, 75 k-points, 486-point k-mesh for the density of states, spin-polarised): 3.0 min on 16 vCPUs (AMD EPYC)."]}}